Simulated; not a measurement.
{"formula": "TiAsO4", "space_group": "Cm", "property": "electric field gradients and quadrupole couplings", "method": {"name": "r²SCAN+U (U = 1.4 eV on Ti)", "program": "dft", "known_error": "In our tests on 74 crystals, none a known magnet or with a U, 83 quadrupole couplings lay typically 10% from the measured ones, but small ones can be far off, and in four salts with nearly degenerate d orbitals Fe's Mössbauer splittings were mostly 1.6 to 3 times too large."}, "notes": ["The gradients are for atoms at rest. Vzz is the tensor's principal value of largest size. A coupling is the size of eQVzz/h, for the isotope's tabulated quadrupole moment Q (Stone, IAEA, INDC(NDS)-0833, 2021). A site's number counts its element's sites in the structure's order.", "The remaining notes are on the crystal's structure and ground state.", "In our tests on oxides, the gap in r²SCAN with a U missed measured ones by 0.5 eV on average, and was about as often too wide as too narrow."], "caution": "Some of these results are doubtful; see the notes after them.", "structure": {"cell": {"a": 8.285, "b": 6.363, "c": 6.348, "beta": 110.56}, "sites": [["Ti", "2a", 0, 0, 0], ["Ti", "2a", 0.4617, 0, 0.175], ["As", "2a", 0.5403, 0, 0.7558], ["As", "2a", 0.9125, 0, 0.4255], ["O", "2a", 0.0339, 0, 0.699], ["O", "2a", 0.2392, 0, 0.1412], ["O", "2a", 0.7039, 0, 0.3878], ["O", "2a", 0.76, 0, 0.8801], ["O", "4b", 0.476, 0.3082, 0.2851], ["O", "4b", 0.4909, 0.1842, 0.9408]], "relaxed_in": "r²SCAN+U (U = 1.4 eV on Ti)", "starting_structure": "a calculated one from the Alexandria database"}, "values": {"sites": {"Ti1": {"Vzz_1e21_V_per_m2": -9.76, "asymmetry": 0.4, "isotope": "49Ti", "quadrupole_coupling_size_MHz": 58.3, "highest_NQR_line_MHz": 12.3}, "Ti2": {"Vzz_1e21_V_per_m2": -7.59, "asymmetry": 0.7, "isotope": "49Ti", "quadrupole_coupling_size_MHz": 45.3, "highest_NQR_line_MHz": 9.21}, "As1": {"Vzz_1e21_V_per_m2": -29.1, "asymmetry": 0.34, "Vzz_axis": "at 52° to its shortest bond (to O)", "isotope": "75As", "quadrupole_coupling_size_MHz": 219, "highest_NQR_line_MHz": 112}, "As2": {"Vzz_1e21_V_per_m2": 5.15, "asymmetry": 0.24, "Vzz_axis": "along b", "isotope": "75As", "quadrupole_coupling_size_MHz": 38.7, "highest_NQR_line_MHz": 19.5}, "O1": {"Vzz_1e21_V_per_m2": 13.7, "asymmetry": 0.04, "isotope": "17O", "quadrupole_coupling_size_MHz": 8.46, "highest_NQR_line_MHz": 2.54}, "O2": {"Vzz_1e21_V_per_m2": 2.12, "asymmetry": 0.44, "isotope": "17O", "quadrupole_coupling_size_MHz": 1.31, "highest_NQR_line_MHz": 0.38}, "O3": {"Vzz_1e21_V_per_m2": 14.2, "asymmetry": 0.04, "isotope": "17O", "quadrupole_coupling_size_MHz": 8.77, "highest_NQR_line_MHz": 2.63}, "O4": {"Vzz_1e21_V_per_m2": 9.83, "asymmetry": 0.07, "isotope": "17O", "quadrupole_coupling_size_MHz": 6.08, "highest_NQR_line_MHz": 1.82}, "O5": {"Vzz_1e21_V_per_m2": 12.4, "asymmetry": 0.61, "isotope": "17O", "quadrupole_coupling_size_MHz": 7.65, "highest_NQR_line_MHz": 2.16}, "O6": {"Vzz_1e21_V_per_m2": 7.78, "asymmetry": 0.86, "isotope": "17O", "quadrupole_coupling_size_MHz": 4.82, "highest_NQR_line_MHz": 1.3}}}, "ground_state": {"method": "r²SCAN+U", "program": "dft", "energy_above_hull_meV_per_atom": 64, "magnetic_order": "none"}, "notes_on_the_results": {"notes": ["By Löwdin's projections, As1's p orbital along the axis of Vzz holds 1.00 electrons, and the two across it 0.56 each on average; As2's p orbital along the axis of Vzz holds 0.67 electrons, and the two across it 0.65 each on average. These counts move charge from anions to cations, so they compare only between sites with like neighbours, and to about 0.03 electron. In our tests such counts followed large changes of a gradient, but not always those of about 10%.", "Where the asymmetry is near 1, Vzz's sign and axis say little."]}, "run_times": {"this_property": ["r²SCAN+U single point with electric field gradients (12 atoms, 245 k-points): 31 s on 4 vCPUs (AMD EPYC).", "r²SCAN+U single point (12 atoms, 245 k-points): 44 s on 4 vCPUs (AMD EPYC).", "Together these used 5.0 vCPU-minutes."]}}